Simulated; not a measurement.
{"formula": "Mn2Au", "space_group": "I4/mmm", "property": "phonon spectrum", "method": {"name": "harmonic phonons by finite displacements in r²SCAN", "program": "The DFT code for the forces and phonopy 4.13 for the interpolation, with our own scripts for the force constants and sums", "known_error": "In our tests on crystals that r²SCAN makes magnetic metals, the highest optical frequency at Γ, without any longitudinal shift, was typically 4% from the measured one and at worst 19% (12 crystals), but it gave a stable ferromagnet (hcp Co) a large imaginary mode in two programs."}, "notes": ["The force constants are from frozen waves at 13 distinct wavevectors, on a superlattice that is at least 13 Å across.", "The electrons are smeared by 0.15 eV, which weakens any anomaly that comes from the Fermi surface.", "The sums over the modes are given whether or not the crystal survives to each temperature, and leave out anharmonicity, thermal expansion, the electrons' part and the spins' part.", "The k-points can move a metal's low modes far: in our tests a denser mesh raised one by half in one metal, and made a large imaginary one real in another.", "An instability that the Fermi surface causes between the calculated wavevectors could be missed, as could a weak one to a uniform strain.", "The Debye temperature is that of a Debye spectrum with the same mean frequency, and can lie far from the usual one, which rests on the sound waves.", "The dispersion's lines are in the reciprocal axes of the conventional cell, and run from Γ up to the wave that doubles the primitive cell. A point with * is interpolated, which is least sure for the lowest branches, and can make a real mode imaginary.", "Wavevectors q are in the reciprocal axes of the conventional cell.", "The values leave out spin–orbit coupling.", "The remaining notes are on the crystal's structure and ground state.", "r²SCAN can give a metal moments that are too large, or that the real one lacks, and can choose the wrong order.", "r²SCAN's large moments on Mn made several metals' volumes over 5% too large in our tests."], "structure": {"cell": {"a": 3.324, "c": 8.479}, "sites": [["Mn", "4e", 0, 0, 0.3316], ["Au", "2a", 0, 0, 0]], "relaxed_in": "r²SCAN", "starting_structure": "a measured one from the Crystallography Open Database"}, "values": {"has_imaginary_modes": false, "highest_frequency_cm-1": 230, "optical_frequencies_at_gamma_cm-1": [155, 155, 178, 208, 208, 220], "frequencies_at_zone_boundary_cm-1": {"q = (1/2, 1/2, 0)": [34, 74, 94, 153, 172, 183, 203, 206, 220], "q = (1/2, 0, 1/2)": [76, 89, 91, 161, 173, 176, 177, 212, 230], "q = (0, 0, 1)": [78, 78, 108, 144, 144, 192, 197, 206, 206]}, "dispersion_cm-1": {"(ζ, 0, 0)": {"ζ = 0": [0, 0, 0, 155, 155, 177, 208, 208, 220], "ζ = 1/4*": [60, 69, 75, 159, 162, 162, 197, 218, 221], "ζ = 1/2": [82, 86, 89, 159, 172, 176, 178, 218, 225], "ζ = 3/4*": [75, 84, 88, 150, 160, 183, 198, 203, 221], "ζ = 1": [78, 78, 108, 144, 144, 192, 197, 206, 206]}, "(ζ, ζ, 0)": {"ζ = 0": [0, 0, 0, 155, 155, 177, 208, 208, 220], "ζ = 1/8*": [18, 44, 72, 158, 159, 167, 208, 210, 220], "ζ = 1/4": [30, 74, 90, 151, 163, 183, 206, 206, 217], "ζ = 3/8*": [33, 79, 88, 149, 169, 193, 203, 205, 216], "ζ = 1/2": [34, 74, 94, 153, 172, 183, 203, 206, 220]}, "(0, 0, ζ)": {"ζ = 0": [0, 0, 0, 155, 155, 177, 208, 208, 220], "ζ = 1/4*": [27, 27, 42, 154, 154, 178, 208, 208, 219], "ζ = 1/2": [52, 52, 78, 151, 151, 179, 207, 207, 216], "ζ = 3/4*": [71, 71, 100, 147, 147, 183, 207, 207, 207], "ζ = 1": [78, 78, 108, 144, 144, 192, 197, 206, 206]}}, "density_of_states": {"bin_width_cm-1": 20, "percent_of_modes": [0, 1, 4, 12, 16, 0, 0, 13, 16, 9, 22, 7]}, "mean_frequency_cm-1": 150, "mean_frequency_by_element_cm-1": {"Mn": 179, "Au": 92}, "debye_temperature_of_the_mean_frequency_K": 288, "widest_gap_cm-1": 36, "branch_groups": [{"branches": 3, "range_cm-1": [0, 108], "kinetic_energy_percent": {"Au": 86, "Mn": 14}}, {"branches": 6, "range_cm-1": [144, 230], "kinetic_energy_percent": {"Mn": 93}}], "zero_point_energy_meV_per_atom": 27.9, "vibrational_free_energy_meV_per_atom": {"50 K": 27, "100 K": 23, "200 K": 2, "298 K": -30, "600 K": -172, "1000 K": -420}, "vibrational_entropy_J_per_K_mol_atoms": {"50 K": 4.1, "100 K": 12.8, "200 K": 26.7, "298 K": 36.0, "600 K": 52.9, "1000 K": 65.6}, "isochoric_heat_capacity_J_per_K_mol_atoms": {"50 K": 8.1, "100 K": 16.9, "200 K": 22.4, "298 K": 23.7, "600 K": 24.6, "1000 K": 24.8}, "isochoric_specific_heat_at_298_K_J_per_g_K": 0.232, "mean_on_site_force_constant_N_per_m": {"Mn": 109, "Au": 116}, "rms_displacement_along_one_axis_at_298_K_Å": {"Mn": 0.082, "Au": 0.083}, "rms_displacement_along_one_axis_at_0_K_Å": {"Mn": 0.044, "Au": 0.033}, "rms_displacement_by_axis_at_298_K_Å": {"Mn": {"c": 0.074, "perpendicular to c": 0.086}, "Au": {"c": 0.074, "perpendicular to c": 0.087}}}, "ground_state": {"method": "r²SCAN", "program": "dft", "energy_above_hull_meV_per_atom": 0, "magnetic_order": "antiferromagnetic"}, "notes_on_the_results": {"notes": ["The zone's boundary is listed only where a wave doubles the cell. The softest mode there has 70% of its kinetic energy on Au and 30% on Mn, and moves the atoms mostly perpendicular to c. Au moves furthest.", "The forces are those of its calculated antiferromagnetic order at 0 K."]}, "run_times": {"this_property": ["r²SCAN single point (3 atoms, 4,096 k-points, spin-polarised): 35 s on 4 vCPUs (AMD EPYC).", "r²SCAN single point, 35 runs (spin-polarised): from 25 s (3 atoms, 4,096 k-points) to 3.8 min (12 atoms, 1,024 k-points) on 16 vCPUs, summing to 64 min.", "phonopy, phonon spectrum and thermal properties from given force constants (3 atoms): 2 s on 4 vCPUs (AMD EPYC).", "phonopy, phonon density of states from given force constants (3 atoms): 2 s on 4 vCPUs (AMD EPYC).", "phonopy, phonon dispersion from given force constants (3 atoms): 2 s on 4 vCPUs (AMD EPYC).", "Together these used 17 vCPU-hours."]}}